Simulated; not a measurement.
{"formula": "Mg14SiBi", "space_group": "Amm2", "property": "Bader charges", "method": {"name": "r²SCAN, with Bader's analysis of the density", "program": "our DFT code", "known_error": "In our tests on over 100 crystals, our DFT code's and VASP's mean charges of an element differed by 0.01 e in the median, and by about 0.3 e at most, in perchlorates, where our DFT code's match a calculation with all the electrons."}, "notes": ["A Bader charge is not an oxidation state: in a salt it's usually smaller, and in an alloy it also counts how the atoms share the space.", "Our own script averages the atoms' charges, and gives any maximum of the density on a bond between two like atoms of a non-metal or metalloid to those atoms.", "Electrons between the atoms, as in an electride, count as an atom's unless the density has a maximum there.", "The values leave out spin–orbit coupling."], "caution": "Some of these results are doubtful; see the notes after them.", "structure": {"cell": {"a": 10.201, "b": 6.495, "c": 10.837}, "sites": [["Mg", "2a", 0, 0, 0.0012], ["Mg", "2a", 0, 0, 0.5], ["Mg", "4c", 0.2442, 0, 0.6746], ["Mg", "4c", 0.2555, 0, 0.1719], ["Mg", "4d", 0, 0.247, 0.2523], ["Mg", "4e", 0.5, 0.2477, 0.7524], ["Mg", "8f", 0.2552, 0.2412, 0.9233], ["Si", "2b", 0.5, 0, 0.0133], ["Bi", "2b", 0.5, 0, 0.5059]], "relaxed_in": "r²SCAN", "starting_structure": "a calculated one from the Alexandria database"}, "values": {"mean_charges_e": {"Mg": null, "Si": -2.23, "Bi": -2.12}, "mean_basin_volumes_Å3": {"Mg": 16.7, "Si": 40.6, "Bi": 46.6}, "electrons_outside_the_atoms_per_formula_unit": null}, "ground_state": {"method": "r²SCAN", "program": "our DFT code", "energy_above_hull_meV_per_atom": 123, "magnetic_order": "none"}, "notes_on_the_results": {"notes": ["The density has maxima away from the nuclei, whose 3.81 electrons per formula unit belong to no atom.", "Some are so faint that a small change of the density could remove them. Mg has +0.58 e with them and about +0.31 without, so its charge is not settled.", "The basins leave out 11% of the cell, where the density is under 0.001 electrons per bohr³ or belongs to no atom.", "The remaining notes are on the crystal's structure and ground state.", "Another structure of this formula, one from the Materials Project in space group P-6m2, lies 23 meV per atom below the crystal."]}, "run_times": {"this_property": ["Our DFT code, r²SCAN single point with Bader charges (16 atoms, 576 k-points): 66 s on 16 vCPUs (Intel Xeon)."]}}